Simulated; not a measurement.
{"formula": "Na2InNpCl8", "space_group": "P-1", "property": "refractive index and optical absorption", "method": {"name": "r²SCAN+rVV10 by independent particles, moved to HSE06's gap, without excitons, local fields, phonons or spin–orbit coupling", "program": "dft", "known_error": "We have no test on magnets, and in our tests on 54 other crystals with direct gaps over 1.2 eV, it missed the refractive index measured below the gap by 3% on average."}, "notes": ["Spin–orbit coupling, which is left out, splits a partly filled f shell, and may change the gap and this spectrum markedly.", "The onsets share the error of HSE06's gap. We have no test on such magnets, and in our tests on four magnetic dioxides of actinides HSE06 missed the measured gap by 0.3 eV on average.", "The remaining notes are on the crystal's structure and ground state.", "A partly filled 5f shell has several states in r²SCAN, and a calculation can end in one that is up to 0.1 eV per atom above the lowest, with another gap and another ranking of the magnetic orders.", "The ground state's moments on neptunium are the spins alone, without the orbital moments that spin–orbit coupling brings. The real moments on neptunium, and their order, may be quite different, or they may vanish.", "r²SCAN puts the filled 5f levels of neptunium too high and the empty ones too low, so the real gap may be much wider than r²SCAN's, as it was by 1.5 to 2 eV in our tests of three dioxides.", "With spin–orbit coupling a gap in r²SCAN+rVV10 is usually too narrow, so it needn't be nearer the real one than the gap without.", "r²SCAN+rVV10 can choose the wrong magnetic order, or give one to a crystal that really has none."], "caution": "Some of these results are doubtful; see the notes after them.", "structure": {"cell": {"a": 6.155, "b": 6.362, "c": 8.138, "alpha": 90.54, "beta": 90.76, "gamma": 92.35}, "sites": [["Na", "2i", 0.4998, 0.4979, 0.7583], ["In", "1a", 0, 0, 0], ["Np", "1b", 0, 0, 0.5], ["Cl", "2i", 0.2273, 0.8429, 0.7682], ["Cl", "2i", 0.235, 0.8528, 0.234], ["Cl", "2i", 0.2384, 0.3199, 0.9976], ["Cl", "2i", 0.262, 0.347, 0.4952]], "relaxed_in": "r²SCAN+rVV10", "starting_structure": "a calculated one from the Alexandria database"}, "values": {"refractive_index_at_long_wavelengths": 1.74, "electronic_permittivity": 3.04, "refractive_index_at_589_nm": 1.79, "refractive_index_at_589_nm_by_polarisation": {"at 32° from a": 1.73, "at 40° from b": 1.79, "at 21° from c": 1.84}, "birefringence_at_long_wavelengths": 0.083, "birefringence_at_589_nm": 0.119, "abbe_number": null, "onset_of_direct_absorption_at_1_per_μm_eV": 2.74, "onset_above_band_gap_eV": 0.31, "onset_of_direct_absorption_at_10_per_μm_eV": 4.74, "direct_absorption_at_589_nm_per_μm": 0, "efficiency_of_an_ideal_solar_cell_0.5_μm_thick_by_direct_absorption_percent": 8.0}, "ground_state": {"method": "r²SCAN+rVV10", "program": "dft", "energy_above_hull_meV_per_atom": 62, "magnetic_order": "ferromagnetic", "kind_of_order_is_decided_in_this_method": false}, "notes_on_the_results": {"notes": ["Every transition is moved up by 1.26 eV, which makes the least direct gap 2.43 eV, as in HSE06. That is also its band gap.", "The transition across r²SCAN+rVV10's least direct gap, at Γ, is weak: its Kane energy 2|p|²/m is 0.07 eV, as a mean over polarisations. The first transition at that point whose mean Kane energy is 1 eV or more lies 2.96 eV higher.", "Direct absorption that is under 1 per μm, but can still matter in a thick piece, begins at the least direct gap of 2.43 eV.", "Some polarisation reaches 1 per μm at 2.54 eV, and each has done so by 4.52 eV. But they don't all reach it at once until 4.71 eV.", "Up to 9 eV, the mean ε₂, smoothed by 0.1 eV, has peaks of 0.47 at 3.0 eV, 0.86 at 4.9 eV, 1.0 at 6.4 eV and 3.1 at 8.1 eV.", "The mean index rises by 0.0532 from 656 to 486 nm, for an Abbe number of 14.8, which doesn't count, since the crystal absorbs at or near those wavelengths.", "Sunlight (AM1.5G) offers 7.1 mA/cm² above the band gap of 2.43 eV, of which a film 500 nm thick on a mirror, with no reflection at its front, absorbs 4.1. With only the radiative loss of a perfect absorber with that gap, a film's efficiency would be 8.0%. That is as uncertain as the absorption near the edge.", "The shift exceeds the gap that it corrects, so the strength of the absorption near the edge is uncertain. Where that absorption is strong, the index is uncertain too, even at long wavelengths. In a magnet one shift for all transitions is crude, and those within an ion's own shell, which colour many such crystals, are missing. With Np, spin–orbit coupling could lower the edge by anything from almost nothing to about 1.2 eV, and no value from this spectrum is corrected for that. If p, d or f levels of Np form a band edge, spin–orbit coupling mixes them, which can brighten a weak or forbidden transition, though not one that parity forbids, and can shrink the spread between polarisations. r²SCAN+rVV10 misplaces the f levels of Np, so the transitions from or to them are unreliable.", "The remaining notes are on the crystal's structure and ground state.", "The magnetic order is undecided, since the lowest states are too close to rank with confidence.", "The gap depends on the order: in r²SCAN+rVV10 and on the same k-points, another state, with opposed spins and no net moment, has a gap that is 0.07 eV wider."]}, "run_times": {"this_property": ["HSE06 single point with band energies, 2 runs (12 atoms, 24 k-points, bands at 4 k-points, spin-polarised): 8.0 to 12 min each on 16 vCPUs (Intel Xeon).", "PBEsol+U single point, 2 runs (12 atoms, 8 k-points, spin-polarised): 12 to 80 s each on 4 vCPUs (Intel Xeon).", "PBEsol+U search for the lowest filling of the orbitals (12 atoms, 8 k-points, spin-polarised, light settings): 51 s on 4 vCPUs (Intel Xeon).", "r²SCAN+rVV10 single point with independent-particle optics, 2 runs (12 atoms, 120 k-points, spin-polarised): 9.7 min (1 k-point for the optics, 31 empty bands) and 21 min (70 empty bands, k·p interpolation between the k-points) on 16 vCPUs (Intel Xeon).", "Together these used 14 vCPU-hours."]}}